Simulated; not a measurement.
{"film": "amorphous Si₂N₂O", "guest": "Fe", "method": "Plane-wave PAW DFT in our DFT code, at Γ, in fixed periodic cells with one added atom of the guest. Many starts were proposed by a learned potential, and r²SCAN found every structure here, with a cutoff of 330 eV, coarse grids and a held total spin. Energies are single points at those structures, with a free spin and the program's search for lower electronic states, in r²SCAN, r²SCAN+rVV10 and PBEsol at 570 eV, and in HSE06 and DD-PBE0 at 510 eV. (The cutoffs are smooth, and the program's warnings quote their upper ends, 10% higher.) Another method may prefer another site, spin or path than r²SCAN's. DD-PBE0 is PBE0 with 1/ε∞ of exact exchange, here 0.3. A full shell with a wide gap was tested for a magnetic state only in r²SCAN. There is no spin–orbit coupling, and no thermal or zero-point term. A cell's highest filled and lowest empty Kohn–Sham levels are given where they lie at the guest, shifted for its images, which can put them outside the gap.", "cells": "The film is modelled by 6 periodic cells, with no surface, which were chosen from 32 for a low energy, a wide gap and few dangling bonds. First the learned potential PET-MAD-S 1.6 quenched 1 from the melt at a median rate of about 60 K/ps, with springs to keep hot anions from pairing; learned NEP potentials quenched 5 from the melt at a median rate of about 4 K/ps and a chosen density, with springs against gas molecules, and the learned PET-MAD-S 1.6 annealed those. r²SCAN, in an earlier build of our DFT code, then aged each by keeping whichever of over 100 local disturbances lowered it, and r²SCAN+rVV10 relaxed it to zero stress. This record uses 3 of them.", "check_against_measurements": "We found no measured energy of solution or charge level to check these against. Ten ions' bonds in silica, two silicate glasses and As₂Se₃ were a mean of 3.7% from those in X-ray absorption, and mostly too long, which missed our mark of 3%. The measured ions have compensating charges nearby, which these lack, and six are in a glass of another composition.", "known_errors": "Cells scatter by a median 0.14 eV, and in 10 trials another seed's first search moved the stablest energy by a mean of 0.15 eV (each about 6% of a typical one), and at worst by 0.65 eV. In cells four times as large, 9 energies at charge +1 moved by a mean of 0.02 eV (about 1%), 16 at +2 by 0.10 eV (2%), and 10 at higher charges by 0.25 eV (5%), and at worst by 0.53 eV. About a tenth of charged sites have a potential that is centred away from the guest, and can be further off. VASP's r²SCAN, at the same structures, differed from 21 energies of solution by a mean of 0.04 eV (1.5%). A search twice as hard found a site over 0.1 eV lower for 16 of 81 charges, and ended that much higher for 3. Real films have rarer and deeper sites, and other defects, than a few small cells do, and their density may differ.", "film_alone": {"atoms_in_a_cell": {"N": 44, "O": 22, "Si": 44}, "density_g_per_cm3": 2.84, "r²SCAN_permittivity_at_Γ_as_a_median_of_three_cells": {"static": 6.3, "optical": 3.3}, "gap_at_Γ_eV": {"r²SCAN": 3.74, "r²SCAN+rVV10": 3.68, "PBEsol": 3.19, "HSE06": 4.68, "DD-PBE0": 5.89}, "flaws_summed_over_these_cells": {"O with 3 bonds": 1, "Si with 5 bonds": 1, "N with 4 bonds": 1, "N with 2 bonds": 1}}, "definitions": "An energy of solution is that of moving one atom from its own crystal (ferromagnetic bcc Fe, relaxed in each semilocal method on a dense mesh), or from the vacuum, to the lowest site found in a cell. Any electrons go to or from the middle of that method's gap. A real contact sets another Fermi level, and each eV higher adds the charge × 1 eV, so a negative energy needn't mean that the metal dissolves. A charge is the whole cell's, and needn't be the guest's oxidation state. Its images are corrected by Kumagai and Oba's scheme. Charges from −1 to +3 were tried. A learned potential relaxed over 100 starts in a cell, in its voids and its bonds, and at each charge r²SCAN relaxed the lowest few and some others. In cell 3 r²SCAN also started from low sites found there for Ni. In cell 1 r²SCAN also started from low sites found there for Sr. The guest replaces no atom, so a slow reaction with the film could end lower. A charge has values only if r²SCAN leaves no loose electron, hole or spin in the film in at least half of the cells, though the film's own bonds may take up or give a pair of electrons. A level under 0 or over the gap lies in a band. Two of the film's atoms count as bonded up to 0.33 Å over their covalent radii's sum, unless both are Si, Ge, B or P and they share two or more N, O or C neighbours. A bond is listed as broken or made only if their distance also changes by over 0.5 Å, and a metal's contacts with metals, Si or Ge aren't listed.", "stablest_charge_at_mid-gap": {"r²SCAN": "0", "r²SCAN+rVV10": "0", "PBEsol": "0", "HSE06": "0", "DD-PBE0": "0"}, "its_mean_energy_of_solution_eV": {"from_its_crystal": {"r²SCAN": 1.33, "r²SCAN+rVV10": 1.25, "PBEsol": 1.64}, "from_the_free_atom": {"r²SCAN": -3.3, "r²SCAN+rVV10": -3.64, "PBEsol": -4.01, "HSE06": -2.3, "DD-PBE0": -2.13}}, "references'_moments_μB": {"the_free_atom": 4.0, "an_atom_of_its_crystal": {"r²SCAN": 2.6, "r²SCAN+rVV10": 2.6, "PBEsol": 2.1}}, "mean_charge_levels_over_the_valence_edge_eV": {"r²SCAN": {"+3/+2": -1.12, "+2/+1": 0.98, "+1/0": 1.05, "0/−1": 2.55}, "r²SCAN+rVV10": {"+3/+2": -1.1, "+2/+1": 0.97, "+1/0": 1.05, "0/−1": 2.55}, "PBEsol": {"+3/+2": -1.0, "+2/+1": 0.55, "+1/0": 0.68, "0/−1": 2.36}, "HSE06": {"+3/+2": -1.03, "+2/0": 1.93, "0/−1": 3.16}, "DD-PBE0": {"+3/+2": -0.48, "+2/0": 2.66, "0/−1": 3.8}}, "methods_agree_on": {"the_stablest_charge": true, "the_sign_from_its_crystal": true, "the_sign_from_the_free_atom": true}, "by_charge": {"−1": {"mean_from_its_crystal_eV": {"r²SCAN": 2.01, "r²SCAN+rVV10": 1.95, "PBEsol": 2.41}, "mean_from_the_free_atom_eV": {"r²SCAN": -2.62, "r²SCAN+rVV10": -2.93, "PBEsol": -3.25, "HSE06": -1.47, "DD-PBE0": -1.28}, "r²SCAN_lowest_sites": {"cell 1": {"from_its_crystal_eV": 2.77, "charge_correction_in_that_eV": 0.23, "film's_bonds_changed": {"broken": {"Si–N": 2}}, "neighbours_Å": "N 2.07, N 2.08, Si 2.22, Si 2.49", "guest's_Bader_charge_e": 0.52, "cell's_moment_μB": 3.0, "guest's_Hirshfeld_moment_μB": 2.8, "highest_filled_level": {"over_the_film's_valence_edge_eV": 2.36, "share_on_the_guest": 0.35}, "lowest_empty_level": {"over_the_film's_valence_edge_eV": 3.94, "share_on_the_guest": 0.74}, "atoms_within_3.6_Å_of_the_guest_xyz": "N -1.89 0.12 0.84; N 1.72 1.15 0.16; Si -1.15 1.41 -1.26; Si 1.47 -0.10 -2.00; N 1.34 -1.76 1.68; O -0.12 0.39 2.81; N 0.06 2.61 -1.34; Si -1.60 -0.28 2.46; O -1.65 0.57 -2.59; Si 1.40 2.79 -0.24; Si 1.21 -0.53 2.95; Si 3.00 0.67 1.12; O 2.16 -1.62 -1.86; Si -3.09 1.27 0.67; N -1.30 -1.97 2.52; N -2.52 2.35 -0.60; Si 0.08 -2.92 2.09"}, "cell 2": {"from_its_crystal_eV": 2.14, "charge_correction_in_that_eV": 0.13, "film's_bonds_changed": {"broken": {"Si–N": 2, "Si–O": 3}, "made": {"Si–N": 1, "Si–Si": 1}}, "neighbours_Å": "O 1.83, O 1.87, N 1.98", "cell's_moment_μB": 5.0, "guest's_Hirshfeld_moment_μB": 3.52, "highest_filled_level": {"over_the_film's_valence_edge_eV": 2.09, "share_on_the_guest": 0.9}, "atoms_within_3.6_Å_of_the_guest_xyz": "O -0.09 -0.47 1.77; O -0.49 0.26 -1.79; N 1.95 -0.20 -0.24; Si 0.44 -0.31 -2.94; Si 2.62 0.69 -1.46; Si -0.35 -1.92 2.40; N -2.84 1.07 -0.95; O 0.98 -1.79 -2.47; Si 3.08 -0.74 0.89; N -2.81 -0.41 1.88; N -1.41 -2.87 1.28; Si -3.48 0.14 0.39; N 0.87 -3.40 -0.10"}, "cell 3": {"from_its_crystal_eV": 1.12, "charge_correction_in_that_eV": 0.31, "film's_bonds_changed": {"broken": {"Si–N": 4, "Si–O": 2}, "made": {"Si–N": 3, "Si–O": 2}}, "neighbours_Å": "N 1.81, N 1.99, Si 2.21, Si 2.25, O 2.26", "guest's_Bader_charge_e": 0.36, "cell's_moment_μB": 1.0, "guest's_Hirshfeld_moment_μB": 1.16, "highest_filled_level": {"over_the_film's_valence_edge_eV": 1.86, "share_on_the_guest": 0.78}, "lowest_empty_level": {"over_the_film's_valence_edge_eV": 3.17, "share_on_the_guest": 0.68}, "atoms_within_3.6_Å_of_the_guest_xyz": "N 1.67 0.60 -0.30; N -1.21 -1.55 0.28; Si -1.45 1.64 0.26; Si -0.22 0.50 2.18; O 0.56 -1.03 -1.93; Si 1.36 1.30 -1.84; Si -0.17 -2.31 1.36; N -1.87 0.91 1.79; N 0.35 -1.17 2.58; Si 0.99 -2.45 -1.36; Si -1.81 -2.10 -1.17; Si 2.62 1.22 0.94; N 1.15 -2.81 0.31; O -0.64 3.05 0.62; N 0.21 1.07 -3.11; O 1.03 2.85 -1.43; N -1.98 -1.14 -2.60; Si 0.83 3.43 0.05; Si -0.63 -0.38 -3.52"}}}, "0": {"mean_from_its_crystal_eV": {"r²SCAN": 1.33, "r²SCAN+rVV10": 1.25, "PBEsol": 1.64}, "mean_from_the_free_atom_eV": {"r²SCAN": -3.3, "r²SCAN+rVV10": -3.64, "PBEsol": -4.01, "HSE06": -2.3, "DD-PBE0": -2.13}, "r²SCAN_lowest_sites": {"cell 1": {"from_its_crystal_eV": 2.12, "film's_bonds_changed": "none", "neighbours_Å": "N 1.99, N 2.05, Si 2.23, Si 2.36", "guest's_Bader_charge_e": 0.33, "cell's_moment_μB": 2.0, "guest's_Hirshfeld_moment_μB": 2.16, "highest_filled_level": {"over_the_film's_valence_edge_eV": 1.45, "share_on_the_guest": 0.83}, "lowest_empty_level": {"over_the_film's_valence_edge_eV": 3.49, "share_on_the_guest": 0.7}, "atoms_within_3.6_Å_of_the_guest_xyz": "N -1.34 -1.16 -0.91; N 1.59 1.29 -0.20; Si 0.81 0.77 -1.92; Si -2.28 0.44 -0.41; O -0.35 0.10 2.59; N -2.07 1.71 0.91; N 2.15 -0.35 1.82; Si -0.54 -1.53 -2.48; Si 2.98 0.59 0.59; Si 1.16 0.65 2.80; N -0.25 0.01 -3.12; Si 1.13 2.97 -0.57; Si -1.76 -2.71 -0.20; N 0.43 2.46 -2.06; O -0.48 -3.18 0.70; N 0.95 -2.32 -2.17; O 2.26 0.14 -2.53; N -3.40 -0.38 0.69"}, "cell 2": {"from_its_crystal_eV": 1.02, "film's_bonds_changed": {"broken": {"Si–N": 1, "Si–O": 2}, "made": {"Si–Si": 1}}, "neighbours_Å": "O 1.85, O 1.93, N 1.98", "cell's_moment_μB": 4.0, "guest's_Hirshfeld_moment_μB": 3.55, "highest_filled_level": {"over_the_film's_valence_edge_eV": 1.78, "share_on_the_guest": 0.91}, "lowest_empty_level": {"over_the_film's_valence_edge_eV": 3.67, "share_on_the_guest": 0.79}, "atoms_within_3.6_Å_of_the_guest_xyz": "O -0.22 -0.65 1.72; O -0.10 0.47 -1.86; N 1.94 -0.32 -0.25; Si 0.48 -0.58 -2.91; N -2.83 0.86 -0.78; Si 2.61 0.47 -1.56; O 0.59 -2.08 -2.22; Si 2.98 -0.87 0.95; Si -0.48 -2.04 2.48; N -1.22 3.29 0.04; O 2.65 -0.08 2.33"}, "cell 3": {"from_its_crystal_eV": 0.84, "film's_bonds_changed": {"broken": {"Si–N": 4, "Si–O": 2}, "made": {"Si–N": 3, "Si–O": 1}}, "neighbours_Å": "N 1.78, N 1.93, O 2.13, Si 2.27, Si 2.39", "guest's_Bader_charge_e": 0.59, "cell's_moment_μB": 2.0, "guest's_Hirshfeld_moment_μB": 2.05, "highest_filled_level": {"over_the_film's_valence_edge_eV": 0.18, "share_on_the_guest": 0.78}, "lowest_empty_level": {"over_the_film's_valence_edge_eV": 2.06, "share_on_the_guest": 0.74}, "atoms_within_3.6_Å_of_the_guest_xyz": "N 1.62 0.71 -0.19; N -1.19 -1.48 0.33; O 0.62 -1.00 -1.77; Si -1.43 1.71 0.42; Si -0.22 0.53 2.32; Si 1.37 1.36 -1.79; Si -0.15 -2.28 1.42; N -1.86 0.94 1.89; N 0.37 -1.11 2.64; Si 1.03 -2.44 -1.27; Si -1.78 -2.08 -1.12; N 1.17 -2.77 0.40; Si 2.64 1.29 1.04; O -0.59 3.08 0.73; N 0.20 1.10 -3.03; O 1.03 2.90 -1.37; N -1.95 -1.10 -2.53; O -2.70 2.31 -0.43; Si 0.87 3.48 0.12; Si -0.67 -0.32 -3.52"}}}, "+1": {"mean_from_its_crystal_eV": {"r²SCAN": 2.14, "r²SCAN+rVV10": 2.03, "PBEsol": 2.56}, "mean_from_the_free_atom_eV": {"r²SCAN": -2.48, "r²SCAN+rVV10": -2.85, "PBEsol": -3.1, "HSE06": -1.83, "DD-PBE0": -1.78}, "r²SCAN_lowest_sites": {"cell 1": {"from_its_crystal_eV": 2.35, "charge_correction_in_that_eV": 0.3, "film's_bonds_changed": {"broken": {"Si–O": 1}}, "neighbours_Å": "O 1.80, N 1.95, Si 2.35, O 2.38", "guest's_Bader_charge_e": 1.09, "cell's_moment_μB": 3.0, "guest's_Hirshfeld_moment_μB": 3.06, "highest_filled_level": {"over_the_film's_valence_edge_eV": 0.35, "share_on_the_guest": 0.87}, "lowest_empty_level": {"over_the_film's_valence_edge_eV": 2.29, "share_on_the_guest": 0.84}, "atoms_within_3.6_Å_of_the_guest_xyz": "O 1.45 1.05 0.16; N -1.91 -0.31 -0.27; Si -1.85 1.42 -0.31; O 0.33 -2.23 0.77; O -0.28 1.76 1.98; Si 1.10 2.22 1.21; Si -2.13 -1.16 -1.84; N -0.89 -2.37 -1.69; Si -0.86 -3.09 -0.04; N -1.48 -0.21 -3.07; Si -3.18 -1.34 0.35; O 1.12 2.45 -2.24; N -2.32 2.03 -1.82"}, "cell 2": {"from_its_crystal_eV": 1.93, "charge_correction_in_that_eV": 0.31, "film's_bonds_changed": {"broken": {"Si–N": 1, "Si–O": 2}, "made": {"Si–Si": 1}}, "neighbours_Å": "O 1.80, O 1.86, N 1.89", "cell's_moment_μB": 5.0, "guest's_Hirshfeld_moment_μB": 4.02, "highest_filled_level": {"over_the_film's_valence_edge_eV": -0.39, "share_on_the_guest": 0.18}, "lowest_empty_level": {"over_the_film's_valence_edge_eV": 0.53, "share_on_the_guest": 0.88}, "atoms_within_3.6_Å_of_the_guest_xyz": "O -0.30 -0.80 1.58; O -0.21 0.33 -1.82; N 1.85 -0.31 -0.22; Si 0.39 -0.69 -2.91; Si 2.55 0.41 -1.59; O 0.49 -2.15 -2.16; N -2.90 0.77 -0.78; Si 2.91 -0.95 0.97; Si -0.58 -2.16 2.47; N -1.29 3.17 0.03; O 2.54 -0.16 2.33; N 2.29 2.19 -1.48"}, "cell 3": {"from_its_crystal_eV": 2.15, "charge_correction_in_that_eV": 0.21, "film's_bonds_changed": {"broken": {"Si–N": 4}, "made": {"Si–N": 3}}, "neighbours_Å": "N 1.89, N 1.99, O 2.21, Si 2.22, N 2.24", "guest's_Bader_charge_e": 0.87, "cell's_moment_μB": 3.0, "guest's_Hirshfeld_moment_μB": 2.88, "highest_filled_level": {"over_the_film's_valence_edge_eV": -0.01, "share_on_the_guest": 0.75}, "lowest_empty_level": {"over_the_film's_valence_edge_eV": 1.53, "share_on_the_guest": 0.76}, "atoms_within_3.6_Å_of_the_guest_xyz": "N 1.84 0.23 -0.34; N -0.80 -1.82 0.06; O -0.04 2.12 -0.61; Si 0.18 0.26 2.20; N -1.42 0.80 1.54; Si -1.29 2.20 0.53; Si 1.75 0.22 -2.05; N 0.68 -1.43 2.40; Si 0.18 -2.62 1.18; O 1.44 -1.41 -2.21; Si 2.87 0.89 0.81; Si -1.47 -2.42 -1.33; N 0.45 0.65 -3.13; Si 0.88 3.22 0.29; Si 1.42 -2.83 -1.49; N 1.49 -3.18 0.18; N -1.62 -1.45 -2.76; O -2.59 2.40 -0.39; N 2.27 2.54 1.05"}}}, "+2": {"mean_from_its_crystal_eV": {"r²SCAN": 3.04, "r²SCAN+rVV10": 2.9, "PBEsol": 3.6}, "mean_from_the_free_atom_eV": {"r²SCAN": -1.59, "r²SCAN+rVV10": -1.98, "PBEsol": -2.06, "HSE06": -1.48, "DD-PBE0": -1.55}, "r²SCAN_lowest_sites": {"cell 1": {"from_its_crystal_eV": 3.43, "charge_correction_in_that_eV": 1.11, "film's_bonds_changed": {"broken": {"Si–O": 1}, "made": {"Si–O": 1}}, "neighbours_Å": "O 1.84, O 2.17, N 2.27, O 2.44, N 2.46", "guest's_Bader_charge_e": 1.41, "cell's_moment_μB": 4.0, "guest's_Hirshfeld_moment_μB": 3.6, "highest_filled_level": {"over_the_film's_valence_edge_eV": -0.11, "share_on_the_guest": 0.92}, "lowest_empty_level": {"over_the_film's_valence_edge_eV": 1.62, "share_on_the_guest": 0.85}, "atoms_within_3.6_Å_of_the_guest_xyz": "O 0.65 1.62 0.56; O -0.18 -1.58 1.48; N -1.39 -1.55 -0.89; O 1.21 -1.17 -1.77; N -2.35 0.49 0.52; Si -2.66 -0.32 -1.04; Si -1.45 -2.40 0.74; Si -0.19 -1.85 -2.32; N -1.96 0.55 -2.30; Si 0.37 2.75 1.65; Si -2.51 2.17 0.66; O -1.24 2.45 2.03"}, "cell 2": {"from_its_crystal_eV": 2.4, "charge_correction_in_that_eV": 1.1, "film's_bonds_changed": {"broken": {"Si–O": 1}}, "neighbours_Å": "O 1.82, N 2.09, N 2.20, O 2.35, O 2.58", "guest's_Bader_charge_e": 1.39, "cell's_moment_μB": 4.0, "guest's_Hirshfeld_moment_μB": 3.58, "highest_filled_level": {"over_the_film's_valence_edge_eV": -0.38, "share_on_the_guest": 0.91}, "lowest_empty_level": {"over_the_film's_valence_edge_eV": 1.33, "share_on_the_guest": 0.85}, "atoms_within_3.6_Å_of_the_guest_xyz": "O -0.09 -1.54 -0.97; N -1.52 1.13 0.89; N 2.10 0.16 -0.63; O -0.55 1.62 -1.62; O 1.56 0.98 1.81; Si -1.72 2.22 -0.57; Si 2.75 1.11 0.72; Si 2.54 -1.62 -0.79; Si -3.12 0.40 0.43; Si 0.29 -2.71 -2.00; Si -1.36 1.75 2.56; Si 2.51 0.85 -2.14; N -3.34 -1.22 0.03; N 2.62 -2.32 0.76"}, "cell 3": {"from_its_crystal_eV": 3.28, "charge_correction_in_that_eV": 1.09, "film's_bonds_changed": {"broken": {"Si–N": 1}, "made": {"Si–O": 1}}, "neighbours_Å": "N 1.92, N 1.97, N 2.07, Si 2.88", "guest's_Bader_charge_e": 1.22, "cell's_moment_μB": 4.0, "guest's_Hirshfeld_moment_μB": 3.47, "highest_filled_level": {"over_the_film's_valence_edge_eV": -0.93, "share_on_the_guest": 0.78}, "lowest_empty_level": {"over_the_film's_valence_edge_eV": 0.87, "share_on_the_guest": 0.82}, "atoms_within_3.6_Å_of_the_guest_xyz": "N -1.89 -0.14 -0.30; N 0.76 -1.75 -0.48; N 0.24 1.25 1.64; Si 0.70 -2.33 1.13; N 1.18 2.29 -0.81; O -0.75 -2.00 1.76; Si -2.06 -0.22 -1.98; Si -0.44 2.38 -1.56; Si 0.88 0.08 2.80; O -1.40 2.60 -0.25; Si 1.10 2.58 0.95; Si 0.17 -2.30 -1.95; N -1.22 1.21 -2.55; N 1.67 -1.39 2.25; Si -3.09 0.14 0.83; N -1.40 -1.77 -2.51; Si -1.24 1.52 2.75"}}}, "+3": {"mean_from_its_crystal_eV": {"r²SCAN": 6.02, "r²SCAN+rVV10": 5.84, "PBEsol": 6.2}, "mean_from_the_free_atom_eV": {"r²SCAN": 1.4, "r²SCAN+rVV10": 0.96, "PBEsol": 0.54, "HSE06": 1.89, "DD-PBE0": 1.87}, "r²SCAN_lowest_sites": {"cell 1": {"from_its_crystal_eV": 6.47, "charge_correction_in_that_eV": 2.47, "film's_bonds_changed": {"broken": {"Si–O": 1}, "made": {"Si–O": 1}}, "neighbours_Å": "O 1.80, O 2.00, N 2.18, N 2.20, O 2.56", "guest's_Bader_charge_e": 1.76, "cell's_moment_μB": 5.0, "guest's_Hirshfeld_moment_μB": 4.04, "lowest_empty_level": {"over_the_film's_valence_edge_eV": -1.43, "share_on_the_guest": 0.87}, "atoms_within_3.6_Å_of_the_guest_xyz": "O 0.75 1.57 0.45; O 0.00 -1.50 1.32; N -1.21 -1.51 -1.00; N -2.10 0.52 0.37; O 1.38 -1.11 -1.85; Si -1.29 -2.41 0.62; Si -2.51 -0.30 -1.21; N -1.75 0.59 -2.42; Si 0.01 -1.81 -2.47; Si 0.54 2.79 1.52; Si -2.32 2.24 0.54; O -1.06 2.49 1.90; Si 0.76 -2.12 2.75"}, "cell 2": {"from_its_crystal_eV": 5.34, "charge_correction_in_that_eV": 2.35, "film's_bonds_changed": {"broken": {"Si–O": 1}}, "neighbours_Å": "O 1.80, N 2.08, N 2.12, O 2.20, O 2.54", "guest's_Bader_charge_e": 1.65, "cell's_moment_μB": 5.0, "guest's_Hirshfeld_moment_μB": 3.92, "lowest_empty_level": {"over_the_film's_valence_edge_eV": -1.72, "share_on_the_guest": 0.55}, "atoms_within_3.6_Å_of_the_guest_xyz": "O -0.17 -1.56 -0.89; N -1.54 1.03 0.94; N 2.04 0.11 -0.55; O -0.56 1.50 -1.51; O 1.49 0.93 1.84; Si -1.77 2.16 -0.49; Si 2.72 1.07 0.79; Si 2.52 -1.68 -0.71; Si -3.17 0.33 0.50; Si 2.48 0.81 -2.07; Si 0.23 -2.76 -1.92; Si -1.40 1.67 2.63; Si -0.19 1.50 -3.20; N 2.58 -2.37 0.84"}, "cell 3": {"from_its_crystal_eV": 6.26, "charge_correction_in_that_eV": 2.45, "film's_bonds_changed": {"broken": {"Si–N": 1}, "made": {"Si–O": 1}}, "neighbours_Å": "N 1.82, N 1.94, N 2.02, O 2.27", "guest's_Bader_charge_e": 1.53, "cell's_moment_μB": 5.0, "guest's_Hirshfeld_moment_μB": 3.87, "lowest_empty_level": {"over_the_film's_valence_edge_eV": -1.57, "share_on_the_guest": 0.76}, "atoms_within_3.6_Å_of_the_guest_xyz": "N -1.75 0.06 -0.52; N 0.95 -1.56 -0.65; N 0.44 1.35 1.44; O -0.53 -1.66 1.46; Si 0.96 -2.20 0.97; Si 1.10 0.24 2.67; Si -1.87 -0.05 -2.22; N 1.39 2.46 -1.00; O -1.19 2.74 -0.43; Si 0.38 -2.13 -2.13; Si -2.95 0.36 0.67; N 1.88 -1.24 2.10; Si 1.31 2.71 0.75; Si -0.22 2.57 -1.74; N -1.00 1.37 -2.72; Si -1.05 1.69 2.60; N -1.19 -1.60 -2.68; N -0.43 0.35 3.42; N -2.53 1.68 1.73; Si -2.02 -2.23 1.89; O -3.01 -0.97 1.63"}}}}, "doubts": ["Some of these results are doubtful; see the notes after them."], "notes_on_the_results": {"doubts": ["At charge −1 in cell 2, in r²SCAN, r²SCAN+rVV10, PBEsol, HSE06 and DD-PBE0, much of the spin lies in the film, away from the guest.", "At charge −1 in cell 2, the state in r²SCAN, r²SCAN+rVV10, PBEsol, HSE06 and DD-PBE0 has a moment of about 5 μB, but the structure was found with 3.", "At charge −1 in cell 2, the guest binds to or undoes a flaw of the cell's own (O with 3 bonds, Si with 5 bonds), which may hold some of the charge, and may be rarer in a real film.", "At charge −1 in cell 2, the film ends 0.26 eV lower in r²SCAN once the guest is taken out again, and that gain isn't counted.", "At charge −1 in cell 3, the guest binds to or undoes a flaw of the cell's own (N with 2 bonds), which may hold some of the charge, and may be rarer in a real film.", "At charge −1, the cells' sites rank quite differently in PBEsol, HSE06 and DD-PBE0 than in r²SCAN, so the mean there is probably too high, and its levels unsure.", "At charge 0 in cell 2, the guest binds to or undoes a flaw of the cell's own (Si with 5 bonds), which may hold some of the charge, and may be rarer in a real film.", "At charge 0 in cell 3, the guest binds to or undoes a flaw of the cell's own (N with 2 bonds), which may hold some of the charge, and may be rarer in a real film.", "At charge 0, the cells' sites rank quite differently in PBEsol, HSE06 and DD-PBE0 than in r²SCAN, so the mean there is probably too high, and its levels unsure.", "At charge +1 in cell 2, the guest binds to or undoes a flaw of the cell's own (Si with 5 bonds), which may hold some of the charge, and may be rarer in a real film.", "At charge +1 in cell 3, the guest binds to or undoes a flaw of the cell's own (N with 2 bonds), which may hold some of the charge, and may be rarer in a real film.", "At charge +1, the cells' sites rank quite differently in PBEsol than in r²SCAN, so the mean there is probably too high, and its levels unsure.", "At charge +2 in cell 2, the guest binds to or undoes a flaw of the cell's own (Si with 5 bonds), which may hold some of the charge, and may be rarer in a real film.", "At charge +2 in cell 3, the guest binds to or undoes a flaw of the cell's own (N with 2 bonds), which may hold some of the charge, and may be rarer in a real film.", "At charge +3 in cell 2, the program questions the state or energy in HSE06 and DD-PBE0 (changed_orbitals).", "At charge +3 in cell 2, the guest binds to or undoes a flaw of the cell's own (Si with 5 bonds), which may hold some of the charge, and may be rarer in a real film.", "At charge +3 in cell 2, the charge may only just stay at the guest, as it didn't in the search's first look, which can have been at another site.", "At charge +3 in cell 3, the guest binds to or undoes a flaw of the cell's own (N with 2 bonds), which may hold some of the charge, and may be rarer in a real film."]}, "run_times": ["the guest's starting places, by geometry alone, 3 runs: 9 to 11 s each on 4 vCPUs (AMD EPYC 9755).", "relaxations with a learned potential, and not DFT, 30 runs (111 atoms): 3 to 20 s each on one shared H100.", "relaxations at each charge, in r²SCAN at the searches' cutoff, in our DFT code, 3 runs (111 atoms): 244 to 342 s each on one H100.", "relaxations at each charge, in r²SCAN at the searches' cutoff, in our DFT code, 10 runs (111 atoms): 294 to 1,179 s each on 4 vCPUs (AMD EPYC 9755).", "single points in r²SCAN, then r²SCAN+rVV10, then PBEsol, with the search for lower states, in our DFT code, 18 runs (110 to 111 atoms): 54 to 402 s each on 8 vCPUs (AMD EPYC, AMD EPYC 9755).", "single points in HSE06, then DD-PBE0, with the search for lower states, in our DFT code, 3 runs (110 atoms): 12 to 15 s each on one H200.", "relaxations of the film with the guest taken out, in r²SCAN at the searches' cutoff, in our DFT code, 5 runs (110 atoms): 211 to 472 s each on 4 vCPUs (AMD EPYC 9755).", "single points in r²SCAN, with the search for lower states, in our DFT code, 5 runs (110 atoms): 51 to 170 s each on 8 vCPUs (AMD EPYC 9755).", "single points in HSE06, then DD-PBE0, with the search for lower states, in our DFT code, 15 runs (111 atoms): 27 to 52 s each on one H100.", "the free atom in r²SCAN, in our DFT code (1 atoms): 56 s on 8 vCPUs (AMD EPYC).", "the free atom in r²SCAN+rVV10, in our DFT code (1 atoms): 90 s on 8 vCPUs (AMD EPYC).", "the free atom in PBEsol, in our DFT code (1 atoms): 75 s on 8 vCPUs (AMD EPYC).", "the free atom in HSE06, in our DFT code (1 atoms): 60 s on 8 vCPUs (AMD EPYC).", "the free atom in DD-PBE0, in our DFT code (1 atoms): 121 s on 8 vCPUs (AMD EPYC 9755).", "the guest's own crystal, relaxed in r²SCAN, in our DFT code (1 atoms): 8 s on 8 vCPUs (AMD EPYC).", "the guest's own crystal, relaxed in r²SCAN+rVV10, in our DFT code (1 atoms): 10 s on 8 vCPUs (AMD EPYC).", "the guest's own crystal, relaxed in PBEsol, in our DFT code (1 atoms): 7 s on 8 vCPUs (AMD EPYC)."]}